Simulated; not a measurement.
{"formula": "Mo3Mn", "space_group": "Pm-3n", "property": "plasma frequency and Fermi velocity", "method": {"name": "r²SCAN", "program": "The DFT code and BoltzTraP2 26.3.1", "known_error": "In our tests on 28 metals, its plasma frequencies missed the measured ones by 13% in the median and were mostly too high, most of all in the magnets Fe and FeSn, at 1.7 and 2.6 times the measured."}, "notes": ["BoltzTraP2 interpolated the bands from 511 irreducible k-points. The sums over the Fermi surface are at 300 K, without spin–orbit coupling. The plasma frequency is Drude's, unscreened. All electrons are taken to have one mean free path λ, which isn't calculated. Correlations that make electrons heavier are left out.", "These are the figures of the magnetic order that is given, and can change much with that order.", "The remaining notes are on the crystal's structure and ground state.", "r²SCAN can give a metal moments that are too large, or that the real one lacks, and can choose the wrong order."], "structure": {"cell": {"a": 4.932}, "sites": [["Mo", "6c", 0.25, 0, 0.5], ["Mn", "2a", 0, 0, 0]], "relaxed_in": "r²SCAN", "starting_structure": "a calculated one from the Alexandria database"}, "values": {"plasma_frequency_eV": 2.46, "rms_fermi_velocity_1e5_m_per_s": 1.97, "resistivity_times_mean_free_path_1e-16_ohm_m2": 18.4}, "ground_state": {"method": "r²SCAN", "program": "dft", "energy_above_hull_meV_per_atom": 64, "magnetic_order": "antiferromagnetic"}, "notes_on_the_results": {"notes": ["On their own k-mesh, these sums have 0.89 states per eV and atom at the Fermi level."]}, "run_times": {"this_property": ["r²SCAN single point with band energies, 10 runs (16 atoms, 432 k-points, spin-polarised): from 25 s (bands at 45 k-points) to 1.8 min (bands at 320 k-points) on 16 vCPUs (AMD EPYC), summing to 12 min.", "BoltzTraP2, band interpolation and Boltzmann transport, 5 runs (16 atoms): from 6 s (18 bands, 45 irreducible k-points) to 16 s (18 bands, 511 irreducible k-points) on 4 vCPUs (AMD EPYC), summing to 45 s.", "Together these used 3.3 vCPU-hours."]}}